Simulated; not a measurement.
{"formula": "Fe3Ni4Pt4", "space_group": "Immm", "property": "magnetocrystalline anisotropy and orbital moments", "method": {"name": "r²SCAN with spin–orbit coupling, in the projected form, by second variation, summed by tetrahedra", "program": "dft", "known_error": "On 20 ferromagnetic metals in our tests, given their measured structures and orders, it had the measured easy direction for 16 and the anisotropy constant within a factor of two for 10, but another order can reverse its sign. r²SCAN has no unique form for spins that can tilt. On 60 random magnets with small cells, in the DFT code but with smearing, older PAW data and coarser k-meshes, the spin–orbit part in its multicollinear form, which we trust less, differed from the projected form's by a median of 21%, and had the other sign for 6. In the projected form, second variation came within 10% of self-consistent runs for 56 of the 58 of those that had both."}, "notes": ["The anisotropy field is 2K/M, the magnetic hardness is √(K/μ₀M²), and the bound on the energy product is for a coercivity as large as that field.", "With so heavy an element, second variation can be a third off a self-consistent result.", "The anisotropy is for 0 K, and includes the dipolar energy. We haven't tested the orbital moments against measurements.", "An element's sites are numbered as they come in the structure.", "The remaining notes are on the crystal's structure and ground state.", "r²SCAN puts the magnetic metals Cr, Fe and Co too low in energy beside many of their compounds, so one that has been made can seem unstable, most of all where that element is among its competing phases.", "r²SCAN can give a metal moments that are too large, or that the real one lacks, and can choose the wrong order."], "structure": {"cell": {"a": 2.697, "b": 3.549, "c": 29.612}, "sites": [["Fe", "2a", 0, 0, 0], ["Fe", "4i", 0, 0, 0.3643], ["Ni", "4i", 0, 0, 0.0954], ["Ni", "4i", 0, 0, 0.2697], ["Pt", "4i", 0, 0, 0.1834], ["Pt", "4i", 0, 0, 0.4519]], "relaxed_in": "r²SCAN", "starting_structure": "a calculated one from the Alexandria database"}, "values": {"anisotropy_constant_MJ_per_m3": 5.57, "anisotropy_energy_meV_per_magnetic_atom": 0.7, "easy_axis": "c", "hard_axis": "a", "direction_is_clear_of_the_k_point_error": true, "anisotropy_field_T": 12, "magnetic_hardness_parameter": 2.27, "bound_on_the_energy_product_kJ_per_m3": 270, "spin_magnetisation_T": 1.16, "orbital_moments_μB": {"spins along c": {"Fe1": 0.095, "Fe2": 0.072, "Ni1": 0.05, "Ni2": 0.051, "Pt1": 0.085, "Pt2": 0.087}, "spins along b": {"Fe1": 0.057, "Fe2": 0.073, "Ni1": 0.034, "Ni2": 0.043, "Pt1": 0.106, "Pt2": 0.072}}}, "ground_state": {"method": "r²SCAN", "program": "dft", "energy_above_hull_meV_per_atom": 55, "magnetic_order": "ferromagnetic"}, "notes_on_the_results": {"notes": ["Spin–orbit coupling is added to the collinear state by second variation. In r²SCAN the spin moments within atomic spheres are Fe1 3.32, Fe2 3.25, Ni1 0.84, Ni2 0.90, Pt1 0.40, Pt2 0.36 μB. The magnetic atoms are taken to be those of Fe1, Fe2, Ni1 and Ni2.", "The easiest direction is c. Spins along b cost 0.70 meV per magnetic atom more, and along a, the hardest, 0.80. The barrier between the first two is K = 5.57 MJ/m³, to within about 0.13 from the k-points and how they are summed.", "In meV per magnetic atom, the energy along b less that along c is made of +0.68 from spin–orbit coupling in second variation with smearing, +0.03 from removing the smearing and −0.01 from the dipolar fields between the atoms (without a sample's shape). Half the change in each element's spin–orbit energy is Fe +0.09, Ni −0.06, Pt +0.60. That splits what two elements cause together equally between them, and would add up to the first part if second order were exact.", "Orbital moments are means over a site's atoms, projected on orthogonalised (Löwdin) atomic orbitals, in second variation, and positive where parallel to the atom's spin.", "The dipolar part is summed over the spin density of the run without spin–orbit coupling. It leaves out each atom's field on itself, taking an atom to be all the points that lie nearest to it.", "In its projected form, r²SCAN sees the spin density only along the direction that is being tested, so a tilt of the spins away from that direction has no exchange field.", "The finest k-mesh has 10,584 points. The directions' energies are summed on it by tetrahedra, which have no smearing but converge more slowly with the k-mesh. The density, the spin and orbital moments and the elements' shares have a Gaussian smearing of 0.1 eV. The PAW data and the cutoff, of 627 eV, are the defaults of the DFT code."]}, "run_times": {"this_property": ["r²SCAN single point (11 atoms, 392 k-points, spin-polarised): 59 s on 8 vCPUs (Intel Xeon).", "NumPy and SciPy, dipolar sum over the spin density: 8 s on 8 vCPUs (Intel Xeon).", "r²SCAN single point with force-theorem magnetic anisotropy, continued from the converged state, 3 runs (11 atoms, 392 k-points, spin-polarised): from 2.5 min to 17 min (10,584-point k-mesh for the non-self-consistent bands) on 8 vCPUs (Intel Xeon), summing to 27 min.", "Together these used 3.7 vCPU-hours."]}}